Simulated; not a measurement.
{"formula": "Ra2AmOsO6", "space_group": "Fm-3m", "property": "plasma frequency and Fermi velocity", "method": {"name": "r²SCAN", "program": "The DFT code and BoltzTraP2 26.3.1", "known_error": "In our tests on 28 metals, its plasma frequencies missed the measured ones by 13% in the median and were mostly too high, most of all in the magnets Fe and FeSn, at 1.7 and 2.6 times the measured."}, "notes": ["BoltzTraP2 interpolated the bands from 834 irreducible k-points. The sums over the Fermi surface are at 300 K, without spin–orbit coupling, averaged over magnetic domains. The plasma frequency is Drude's, unscreened. All electrons are taken to have one mean free path λ, which isn't calculated. Correlations that make electrons heavier are left out.", "In reality an actinide's 5f bands are much changed by spin–orbit coupling and by correlation, which are left out, so these figures are only a rough guide wherever those bands reach the Fermi level.", "These are the figures of the magnetic order that is given, and can change much with that order.", "The remaining notes are on the crystal's structure and ground state.", "Nearly all the compounds of Am and Ra from which the hull is built are copies of like elements' compounds, so a missing competing phase is likelier than usual.", "A partly filled 5f shell has several states in r²SCAN, and a calculation can end in one that is up to 0.1 eV per atom above the lowest, with another gap and another ranking of the magnetic orders. In our tests against measurement, r²SCAN bound trivalent americium too weakly, by about 0.8 eV for each Am atom, and tetravalent by 0.4. So it can make americium divalent where it really isn't.", "The ground state's moments on americium are the spins alone, without the orbital moments that spin–orbit coupling brings. In trivalent americium, the usual kind, the orbital moment cancels the spin, so americium may really have no moment.", "r²SCAN puts the filled 5f levels of americium too high and the empty ones too low, which can close a gap, and then makes its magnetic order unreliable.", "Without a U, r²SCAN can turn an insulating oxide or halide with moments into a metal.", "The magnetic orders were compared without spin–orbit coupling, which is strong on Os, and can change which is lowest.", "r²SCAN can give a metal moments that are too large, or that the real one lacks, and can choose the wrong order."], "caution": "Some of these results are doubtful; see the notes after them.", "values": {"plasma_frequency_eV": 0.31, "rms_fermi_velocity_1e5_m_per_s": 1.5, "resistivity_times_mean_free_path_1e-16_ohm_m2": 858, "spin_polarisation_of_current_percent": 100}, "structure": {"cell": {"a": 8.552}, "sites": [["Ra", "8c", 0.25, 0.25, 0.25], ["Am", "4a", 0, 0, 0], ["Os", "4b", 0.5, 0.5, 0.5], ["O", "24e", 0.268, 0, 0]], "relaxed_in": "r²SCAN", "starting_structure": "a guess, made by putting other elements into another crystal's structure, with its cell estimated from like compounds, by learned potentials and a fit to DFT's volumes"}, "ground_state": {"method": "r²SCAN", "program": "dft", "energy_above_hull_meV_per_atom": 0, "magnetic_order": "ferrimagnetic"}, "notes_on_the_results": {"notes": ["The mean plasma frequency is 0.31 eV for the majority spin and 0.00 eV for the minority spin, which add in squares. In these sums the two spins have 0.03 and 0.00 states per eV and atom. With one relaxation time, the current's spin polarisation is 100%, in favour of the majority spin.", "In this method it has few carriers, whose number rests on a slight overlap of the bands, so these figures are only rough.", "The remaining notes are on the crystal's structure and ground state.", "A distortion to a lower symmetry strains the crystal by up to 1.2% and shifts atoms by up to 0.02 Å, which is averaged out in the structure that is given.", "Spin–orbit coupling takes the ground state's density of states at the Fermi level from 0.05 to 0.10 per eV per atom."]}, "run_times": {"this_property": ["r²SCAN single point with band energies, 7 runs (10 atoms, 8×8×8 k-mesh, spin-polarised): from 17 s (bands at 126 k-points) to 82 s (bands at 834 k-points) on 16 vCPUs, summing to 5.8 min.", "BoltzTraP2, band interpolation and Boltzmann transport, 4 runs (10 atoms, 5 bands): from 3 s (59 irreducible k-points) to 6 s (834 irreducible k-points) on 4 vCPUs (Intel Xeon), summing to 16 s.", "Together these used 95 vCPU-minutes."]}}